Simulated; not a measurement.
{"formula": "Mg6Ag3Zn", "space_group": "P2_1/m", "property": "Bader charges", "method": {"name": "r²SCAN, with Bader's analysis of the density", "program": "our DFT code", "known_error": "In our tests on over 100 crystals, our DFT code's and VASP's mean charges of an element differed by 0.01 e in the median, and by about 0.3 e at most, in perchlorates, where our DFT code's match a calculation with all the electrons."}, "notes": ["Sites are numbered by element in the order of the structure's list, and are given only where an element's atoms differ by 0.05 e or more.", "A Bader charge is not an oxidation state: in a salt it's usually smaller, and in an alloy it also counts how the atoms share the space.", "Our own script averages the atoms' charges, and gives any maximum of the density on a bond between two like atoms of a non-metal or metalloid to those atoms.", "Electrons between the atoms, as in an electride, count as an atom's unless the density has a maximum there."], "values": {"mean_charges_e": {"Mg": 1.44, "Ag": -2.16, "Zn": -2.15}, "charges_of_unlike_sites_e": {"Mg1": 1.53, "Mg2": 1.51, "Mg3": 1.08, "Mg4": 1.48, "Mg5": 1.51, "Mg6": 1.51, "Ag1": -1.76, "Ag2": -2.65, "Ag3": -2.06}, "mean_basin_volumes_Å3": {"Mg": 7.4, "Ag": 35.3, "Zn": 35.4}}, "structure": {"cell": {"a": 8.169, "b": 4.721, "c": 10.017, "beta": 105.94}, "sites": [["Mg", "2e", 0.038, 0.25, 0.4059], ["Mg", "2e", 0.2529, 0.25, -0.0074], ["Mg", "2e", 0.3484, 0.25, 0.3018], ["Mg", "2e", 0.4329, 0.25, 0.6057], ["Mg", "2e", 0.6578, 0.25, 0.1957], ["Mg", "2e", 0.8613, 0.25, 0.81], ["Ag", "2e", 0.1432, 0.25, 0.7018], ["Ag", "2e", 0.7385, 0.25, 0.5114], ["Ag", "2e", 0.9595, 0.25, 0.1061], ["Zn", "2e", 0.5559, 0.25, 0.8934]], "relaxed_in": "r²SCAN", "starting_structure": "a calculated one from the Alexandria database"}, "ground_state": {"method": "r²SCAN", "program": "our DFT code", "energy_above_hull_meV_per_atom": 27, "magnetic_order": "none"}, "run_times": {"this_property": ["Our DFT code, r²SCAN single point with Bader charges (20 atoms, 240 k-points): 40 s on 16 vCPUs (Intel Xeon)."]}}